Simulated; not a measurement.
{"formula": "MoMn4Zn", "space_group": "F-43m", "property": "electric field gradients and quadrupole couplings", "method": {"name": "r²SCAN", "program": "dft", "known_error": "In our tests on 74 crystals, none a known magnet or with a U, 83 quadrupole couplings lay typically 10% from the measured ones, but small ones can be far off, and in four salts with nearly degenerate d orbitals Fe's Mössbauer splittings were mostly 1.6 to 3 times too large."}, "notes": ["The gradients are for atoms at rest. Vzz is the tensor's principal value of largest size. A coupling is the size of eQVzz/h, for the isotope's tabulated quadrupole moment Q (Stone, IAEA, INDC(NDS)-0833, 2021).", "The gradients are those of the magnetic state, whose order, uneven filling of the orbitals or slight distortion can give a site a gradient or an asymmetry that the structure's symmetry forbids. Where it makes a site's atoms differ, the largest is given. An NQR line leaves out the hyperfine field of that order, which would split it.", "The remaining notes are on the crystal's structure and ground state.", "r²SCAN can give a metal moments that are too large, or that the real one lacks, and can choose the wrong order."], "caution": "Some of these results are doubtful; see the notes after them.", "values": {"sites": {"Mo": {"Vzz_1e21_V_per_m2": -2.3, "asymmetry": 0.0, "isotope": "95Mo", "quadrupole_coupling_size_MHz": 1.22, "highest_NQR_line_MHz": 0.367}, "Mn": {"Vzz_1e21_V_per_m2": -3.6, "asymmetry": 0.74, "Vzz_axis": "at 46° to its shortest bond (to Mn)", "isotope": "55Mn", "quadrupole_coupling_size_MHz": 28.8, "highest_NQR_line_MHz": 7.94}, "Zn": {"Vzz_1e21_V_per_m2": -0.48, "asymmetry": 0.0, "isotope": "67Zn", "quadrupole_coupling_size_MHz": 1.42, "highest_NQR_line_MHz": 0.427}}}, "structure": {"cell": {"a": 6.763}, "sites": [["Mo", "4a", 0, 0, 0], ["Mn", "16e", 0.6237, 0.6237, 0.6237], ["Zn", "4c", 0.25, 0.25, 0.25]], "relaxed_in": "r²SCAN", "starting_structure": "a calculated one from the Alexandria database"}, "ground_state": {"method": "r²SCAN", "program": "dft", "energy_above_hull_meV_per_atom": 241, "magnetic_order": "antiferromagnetic"}, "notes_on_the_results": {"notes": ["By Löwdin's projections, Mn's d orbitals hold 5.91 electrons, and dxy + dx²−y² − (dxz + dyz)/2 − dz² is −0.13, with z along the axis of Vzz. These counts move charge from anions to cations, so they compare only between sites with like neighbours, and to about 0.03 electron. A positive imbalance makes Vzz more positive, but uneven p orbitals, which aren't counted, often outweigh it.", "At Mo and Zn, a coarser mesh of k-points may change the gradient by up to a quarter, or by 0.04 × 10²¹ V/m² where it is small.", "The remaining notes are on the crystal's structure and ground state.", "In its magnetic order, a distortion shifts atoms by up to 0.04 Å, which is averaged out in the structure that is given."]}, "run_times": {"this_property": ["r²SCAN single point with electric field gradients, 2 runs (12 atoms, spin-polarised): 38 s (1,210 k-points) and 65 s (576 k-points) on 16 vCPUs.", "r²SCAN single point (12 atoms, 576 k-points, spin-polarised): 52 s on 16 vCPUs (Intel Xeon).", "Together these used 41 vCPU-minutes."]}}